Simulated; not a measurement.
{"formula": "Hg3Cd3Sb2Br6", "space_group": "P-3m1", "property": "Mössbauer parameters", "of": {"nucleus": "121Sb"}, "method": {"name": "r²SCAN+rVV10", "program": "dft", "known_error": "In our tests its isomer shifts missed 16 measured ones by 0.5 mm/s on average, and its quadrupole couplings missed 83 measured ones of various elements, three of them Sb's, by 10% in the median."}, "notes": ["The parameters are for atoms at rest. Velocities are for the γ ray of 37.13 keV. The coupling is eQVzz, for the ground level's tabulated quadrupole moment Q of −543 mb (Stone, IAEA, INDC(NDS)-0833, 2021).", "The isomer shift is against InSb, from the density at the nucleus by a straight line that is fitted to the measured shifts of 16 sites. In our tests that line put InSb itself at +0.47 mm/s, and not at zero. How well it ranks similar crystals hasn't been tested.", "Spin–orbit coupling is left out, which can move the gradients at and beside Hg and Sb. In our tests it moved some heavy elements' by next to nothing, and Bi's in Bi₂Se₃ by over half.", "The remaining notes are on the crystal's structure and ground state.", "The gap in r²SCAN+rVV10 is typically 20 to 30% too narrow, by our tests."], "values": {"sites": {"Sb": {"isomer_shift_mm_per_s": 0.71, "quadrupole_coupling_mm_per_s": 0.85, "Vzz_1e21_V_per_m2": -1.94, "asymmetry": 0, "Vzz_axis": "along c (towards a neighbouring Cd)"}}}, "structure": {"cell": {"a": 8.067, "c": 7.9}, "sites": [["Hg", "3e", 0.5, 0, 0], ["Cd", "1b", 0, 0, 0.5], ["Cd", "2d", "1/3", "2/3", 0.4835], ["Sb", "2d", "1/3", "2/3", 0.8338], ["Br", "6i", 0.1673, 0.8327, 0.3084]], "relaxed_in": "r²SCAN+rVV10", "starting_structure": "a calculated one, made by putting other elements into a structure from the Materials Project or the Crystallography Open Database and relaxing it with the learned potential PET-OMat"}, "ground_state": {"method": "r²SCAN+rVV10", "program": "dft", "energy_above_hull_meV_per_atom": 47, "magnetic_order": "none"}, "notes_on_the_results": {"notes": ["By Löwdin's projections, Sb's valence shell holds 1.78 s and 4.06 p electrons, of which the p orbital along the axis of Vzz holds 1.42 electrons, and the two across it 1.32 each on average. These counts move charge from anions to cations, so they compare only between sites with like neighbours, and to about 0.03 electron. In our tests an imbalance of under 0.2 electron followed the gradient poorly. In a few test crystals an s electron was worth about −19 mm/s of shift, and a p electron +1."]}, "run_times": {"this_property": ["r²SCAN+rVV10 single point with electric field gradients (14 atoms, 5×5×5 k-mesh): 59 s on 4 vCPUs (Intel Xeon).", "r²SCAN+rVV10 single point (14 atoms, 5×5×5 k-mesh): 92 s on 4 vCPUs (Intel Xeon).", "Together these used 10 vCPU-minutes."]}}